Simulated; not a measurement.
{"formula": "Fe7Ni", "space_group": "Im-3m", "property": "Bader charges", "method": {"name": "r²SCAN, with Bader's analysis of the density", "program": "our DFT code", "known_error": "In our tests on over 100 crystals, our DFT code's and VASP's mean charges of an element differed by 0.01 e in the median, and by about 0.3 e at most, in perchlorates, where our DFT code's match a calculation with all the electrons."}, "notes": ["Sites are numbered by element in the order of the structure's list, and are given only where an element's atoms differ by 0.05 e or more.", "A Bader charge is not an oxidation state: in a salt it's usually smaller, and in an alloy it also counts how the atoms share the space.", "Our own script averages the atoms' charges, and gives any maximum of the density on a bond between two like atoms of a non-metal or metalloid to those atoms.", "Electrons between the atoms, as in an electride, count as an atom's unless the density has a maximum there.", "The remaining notes are on the crystal's structure and ground state.", "r²SCAN puts the magnetic metals Cr, Fe and Co too low in energy beside many of their compounds, so one that has been made can seem unstable, most of all where that element is among its competing phases.", "r²SCAN can give a metal moments that are too large, or that the real one lacks, and can choose the wrong order."], "structure": {"cell": {"a": 5.706}, "sites": [["Fe", "6b", 0, 0.5, 0.5], ["Fe", "8c", 0.25, 0.25, 0.25], ["Ni", "2a", 0, 0, 0]], "relaxed_in": "r²SCAN", "starting_structure": "a calculated one from the Open Quantum Materials Database"}, "values": {"mean_charges_e": {"Fe": 0.06, "Ni": -0.43}, "charges_of_unlike_sites_e": {"Fe1": -0.01, "Fe2": 0.11}, "mean_basin_volumes_Å3": {"Fe": 11.5, "Ni": 12.5}}, "ground_state": {"method": "r²SCAN", "program": "our DFT code", "energy_above_hull_meV_per_atom": 2, "magnetic_order": "ferromagnetic"}, "run_times": {"this_property": ["Our DFT code, r²SCAN single point with Bader charges (8 atoms, 10×10×10 k-mesh, spin-polarised): 26 s on 4 vCPUs (AMD EPYC)."]}}